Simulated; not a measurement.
{"formula": "Cu2Cr3TaS8", "space_group": "Pmna", "property": "refractive index and optical absorption", "method": {"name": "r²SCAN by independent particles, moved to HSE06's gap, without excitons, local fields, phonons or spin–orbit coupling", "program": "dft", "known_error": "We have no test on magnets, and in our tests on 54 other crystals with direct gaps over 1.2 eV, it missed the refractive index measured below the gap by 3% on average."}, "notes": ["HSE06 can open a false gap in a magnetic chalcogenide, pnictide or intermetallic compound of V, Cr, Fe, Co or Ni that is really a metal, or make a real gap far too wide: in one of our tests three times the measured one.", "The onsets share the error of HSE06's gap. In our tests on 44 magnetic insulators of 3d metals, HSE06 missed the measured gap, mostly an edge of absorption, by 0.7 eV on average, and was usually too wide.", "The remaining notes are on the crystal's structure and ground state.", "r²SCAN can choose the wrong magnetic order, or give one to a crystal that really has none."], "caution": "Some of these results are doubtful; see the notes after them.", "values": {"refractive_index_at_long_wavelengths": 3.55, "electronic_permittivity": 12.6, "refractive_index_at_589_nm": 3.75, "refractive_index_at_589_nm_by_polarisation": {"along a": 3.81, "along b": 3.85, "along c": 3.6}, "birefringence_at_long_wavelengths": 0.041, "birefringence_at_589_nm": 0.247, "abbe_number": null, "onset_of_direct_absorption_at_1_per_μm_eV": 0.83, "onset_above_band_gap_eV": 0.09, "onset_of_direct_absorption_at_10_per_μm_eV": 1.61, "direct_absorption_at_589_nm_per_μm": 28, "efficiency_of_an_ideal_solar_cell_0.5_μm_thick_by_direct_absorption_percent": 22.6}, "structure": {"cell": {"a": 7.086, "b": 6.976, "c": 9.936}, "sites": [["Cu", "4h", 0, 0.2346, 0.3735], ["Cr", "2a", 0, 0, 0], ["Cr", "4g", 0.25, 0.7451, 0.25], ["Ta", "2d", 0, 0.5, 0], ["S", "4h", 0, 0.025, 0.7594], ["S", "4h", 0, 0.4948, 0.7541], ["S", "8i", 0.2401, 0.2469, 0.9936]], "relaxed_in": "r²SCAN", "starting_structure": "a calculated one from the Materials Project"}, "ground_state": {"method": "r²SCAN", "program": "dft", "energy_above_hull_meV_per_atom": 0, "magnetic_order": "antiferromagnetic"}, "notes_on_the_results": {"notes": ["Every transition is moved up by 0.47 eV, which makes the least direct gap 0.74 eV, as in HSE06. That is also its band gap.", "The transition across r²SCAN's least direct gap is weak: its Kane energy 2|p|²/m is 0.06 eV, as a mean over polarisations (0.00 along a, 0.17 along b and 0.00 along c). The first transition at that point whose mean Kane energy is 1 eV or more lies 1.33 eV higher.", "The polarisations' onsets lie close together: their spread, from where one reaches 1 per μm to where all do, is 0.06 eV.", "Up to 8 eV, the mean ε₂, smoothed by 0.1 eV, has a peak of 12 at 3.1 eV.", "Light of 589 nm lies above the direct gap, so the index there is the real part of a complex one, which we haven't tested and which can change fast with the wavelength. The mean index doesn't rise from 656 nm to 486, where it is 3.88 and 3.42, so it has no Abbe number.", "Sunlight (AM1.5G) offers 58.6 mA/cm² above the band gap of 0.74 eV, of which a film 500 nm thick on a mirror, with no reflection at its front, absorbs 53.9. With only the radiative loss of a perfect absorber with that gap, a film's efficiency would be 22.6%. That is as uncertain as the absorption near the edge.", "The shift exceeds the gap that it corrects, so the strength of the absorption near the edge is uncertain. Where that absorption is strong, the index is uncertain too, even at long wavelengths. In a magnet one shift for all transitions is crude, and those within an ion's own shell, which colour many such crystals, are missing.", "The remaining notes are on the crystal's structure and ground state.", "The crystal's relaxation began in space group P222_1 with 28 atoms in the primitive cell, and ended within 0.03 Å of the higher symmetry of space group Pmna.", "The ground state's band edges weren't searched for again with spin–orbit coupling, so its gap with that may be too wide.", "Calculated moments can open a gap as narrow as this crystal's in one that is really a metal, as r²SCAN's do in TaSe₂, though a real gap may also be wider."]}, "run_times": {"this_property": ["HSE06 single point with band energies, 2 runs (56 atoms, 4 k-points, spin-polarised): 1.8 min (bands at 5 k-points) and 2.1 min (bands at 4 k-points) on 32 vCPUs (AMD EPYC).", "PBEsol+U single point (56 atoms, 4 k-points, spin-polarised): 45 s on 4 vCPUs (AMD EPYC).", "HSE06 single point (56 atoms, 4 k-points, spin-polarised): 49 s on 32 vCPUs (AMD EPYC).", "r²SCAN single point with independent-particle optics (56 atoms, 96 k-points, 48-point k-mesh for the optics, 557 bands, k·p interpolation between the k-points, spin-polarised): 7.1 min on 16 vCPUs (Intel Xeon).", "r²SCAN single point with independent-particle optics (56 atoms, 96 k-points, 1 k-point for the optics, 146 empty bands, spin-polarised): 4.7 min on 16 vCPUs (AMD EPYC).", "Together these used 5.7 vCPU-hours."]}}